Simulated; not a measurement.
{"material": "amorphous Zn₆₂In₃₈ oxide", "nominal_atomic_percent": {"In": 17.35, "O": 54.34, "Zn": 28.31}, "how_its_cells_were_made": "The learned potential PET-MAD-S 1.6 cooled 6 melts of about 102 atoms (starting temperature 2900 to 3400 K) at 63 to 590 K/ps, with its pressure corrected to DFT's, to 45% of their starting temperature, and then to 300 K in a few ps. VASP, in r²SCAN+rVV10 without spin, then relaxed each glass's atoms and volume at 0 K. Springs kept the hot anions from pairing. So fast a quench leaves more disorder than a real glass has, and the composition may really crystallise or unmix.", "cell": "Number 4 of 6. One cell's values scatter about the glass's.", "atoms_in_the_cell": {"In": 18, "O": 56, "Zn": 29}, "structure": {"method": "A learned potential's quench, last relaxed in r²SCAN+rVV10 by our DFT code.", "cubic_cell_side_angstrom": 10.851, "positions_angstrom": {"In": [[4.77, 4.77, 8.18], [8.43, 8.51, 10.84], [0.21, 1.43, 7.28], [5.35, 1.64, 3.62], [5.95, 3.42, 0.31], [6.02, 1.43, 8.02], [0.71, 9.11, 6.56], [2.51, 5.13, 10.52], [7.87, 0.84, 0.53], [7.38, 3.25, 5.76], [6.2, 6.0, 2.75], [5.27, 9.42, 0.12], [0.22, 2.77, 1.27], [2.95, 1.83, 9.86], [0.57, 7.79, 1.13], [5.82, 8.43, 7.99], [2.57, 0.24, 1.6], [0.22, 10.2, 9.89]], "O": [[7.01, 2.08, 9.89], [1.2, 5.53, 8.86], [1.75, 9.93, 4.98], [9.61, 6.79, 0.29], [9.38, 0.7, 9.67], [5.93, 6.38, 7.48], [9.44, 8.91, 8.97], [7.86, 4.77, 1.96], [4.45, 9.26, 6.39], [10.71, 7.38, 3.1], [6.62, 7.93, 9.93], [9.63, 3.01, 7.61], [1.39, 10.46, 8.01], [10.69, 4.31, 2.85], [5.15, 7.6, 1.43], [9.08, 10.2, 3.79], [6.6, 2.08, 1.85], [2.62, 7.13, 3.99], [6.97, 1.05, 6.02], [5.15, 6.37, 4.59], [3.63, 1.84, 2.47], [6.92, 5.04, 10.06], [6.35, 3.47, 7.58], [5.25, 10.44, 3.91], [9.33, 1.7, 1.7], [8.92, 2.54, 4.52], [0.53, 5.15, 5.49], [1.05, 2.24, 5.59], [4.27, 3.51, 9.83], [5.91, 3.58, 4.27], [3.94, 6.24, 9.54], [8.03, 5.2, 6.02], [2.02, 6.25, 1.35], [7.21, 8.52, 6.29], [9.78, 10.74, 6.71], [3.76, 1.59, 5.23], [7.16, 9.86, 0.92], [10.06, 7.87, 5.88], [4.15, 0.32, 0.18], [9.25, 6.25, 8.12], [1.6, 2.62, 8.37], [0.97, 1.22, 2.68], [2.7, 4.11, 3.79], [4.13, 9.01, 9.17], [2.23, 7.54, 6.99], [6.64, 10.37, 8.52], [1.11, 8.19, 9.93], [7.91, 6.91, 3.67], [3.41, 4.46, 6.65], [1.34, 0.84, 10.81], [9.97, 3.73, 10.47], [4.92, 4.85, 1.47], [10.17, 9.57, 0.92], [2.2, 9.08, 1.96], [2.11, 3.35, 0.58], [3.96, 1.25, 8.04]], "Zn": [[9.16, 8.35, 4.11], [9.82, 5.85, 6.21], [7.55, 5.3, 8.12], [8.77, 8.06, 7.35], [5.57, 6.43, 10.68], [3.39, 10.26, 7.87], [2.22, 2.09, 4.01], [2.71, 7.7, 8.92], [6.31, 10.02, 5.43], [0.14, 3.94, 8.72], [3.71, 7.61, 5.5], [6.83, 6.67, 5.55], [3.41, 3.74, 2.06], [8.81, 2.57, 9.29], [4.27, 4.58, 4.84], [1.38, 5.57, 3.6], [1.34, 8.58, 3.74], [3.58, 10.51, 4.99], [1.81, 5.6, 6.86], [9.38, 5.79, 2.89], [2.87, 2.52, 6.71], [10.24, 0.06, 2.48], [10.6, 6.88, 9.3], [8.67, 5.08, 0.16], [8.8, 0.62, 5.15], [8.19, 2.98, 2.74], [3.42, 7.41, 2.21], [8.51, 10.57, 8.2], [10.69, 3.44, 4.7]]}}, "density": {"method": "The volume that VASP's r²SCAN+rVV10 gave after the learned potential's quench.", "known_error": "It was 4% from the measured density (root mean square) in 45 oxide glasses and dense films.", "g_per_cm3": 6.31}, "thermal_conductivity": {"method": "Calculated by the harmonic theory of Allen and Feldman, in r²SCAN+rVV10 without spin, by our plane-wave PAW DFT code. That relaxed the cell's atoms again at its volume, to 0.003 eV/Å, and found its force constants by perturbation theory, at 500 eV and Γ. They were interpolated to 4×4×4 wavevectors, with the long-ranged forces of the Born charges. A mode's diffusivity sums its couplings to the others by the heat flux, and we gave that sum's delta function a Gaussian's standard deviation of 0.94 meV, which is four spacings of the lower half of the modes. The modes have Bose–Einstein statistics, and the structure is frozen at every temperature. Anharmonicity, the long free paths of sound waves, any electrons' heat and a film's interfaces are left out.", "known_error": "It usually reads low, and it failed its check on films. For about 55 bulk oxide glasses at room temperature, it gave a median 0.8 of the measured value, and 0.65 to 1.1 for eight in ten. About a quarter of those were measured as diffusivities, which we multiplied by our own heat capacities. For 19 oxide and nitride films the median was 0.8 too, but that range was 0.5 to 1.6, and it predicted the changes between one laboratory's films no better than assuming none. In–Zn and In–Ga–Zn oxides read 0.45 to 0.75, and no oxide of Hf or Zr could be checked. Other temperatures are nearly unchecked, and the cold values can be much lower still, as Si₃N₄'s was at 100 K.", "at_300_k_w_per_m_k": 0.8, "along_x_y_and_z_at_300_k_w_per_m_k": [0.841, 0.821, 0.738], "by_temperature_w_per_m_k": {"100 K": 0.468, "150 K": 0.604, "200 K": 0.696, "250 K": 0.758, "300 K": 0.8, "400 K": 0.849, "500 K": 0.875, "600 K": 0.891}}, "dielectric_response": {"method": "Perturbation theory in r²SCAN+rVV10 by our DFT code, on a shifted 2×2×2 mesh, with the ions' part from the harmonic modes at Γ. One soft mode can dominate that part in a cell.", "known_error": "These weren't themselves checked against measurements. In 356 oxide cells both constants were a median 2% above those of a method in VASP, whose static constant erred by about 25% against measured oxides. That one was 1.6 to 1.8 times too high for five of nine films with much La or Zr, and only 0.4 to 0.6 of the four highest measured constants, those of Nb₂O₅, SrTa₂O₆, LaLuO₃ and a bismuth borate.", "electronic_dielectric_constant": 4.59, "static_dielectric_constant": 13.6, "mean_born_charges_e": {"In": 3.2, "O": -2.13, "Zn": 2.13}}, "notes_on_the_results": {"remarks": ["1 of the 6 melts showed Bragg peaks at first, and ended amorphous only when cooled again, faster."]}, "run_times": ["r²SCAN+rVV10 relaxation, perturbation theory with a field and Allen–Feldman sums in our DFT code (103 atoms): 788 s on 16 vCPUs (AMD EPYC)."]}